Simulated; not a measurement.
{"property": "how strain changes a hop's barrier", "host": "zinc-blende GaAs", "formula": "GaAs", "defect": "P on a site of As paired with a vacancy of As", "symbol": "P_As–v_As", "method": "Plane-wave PAW DFT, in a supercell of 256 sites with one k-point away from Γ, Gaussian smearing of 0.01 eV and no symmetry, at 0 K and without vibrations, dispersion or spin–orbit coupling. The starts are the lowest form and the highest saddle of the lowest path for long-range travel that a search with elastic bands had found in r²SCAN, without strain and with an older build. That path keeps the vacancy within 5.6 Å of the guest. r²SCAN relaxed the atoms to 0.005 eV/Å without strain, and to 0.01 at each strain of the series. The saddle, to twice those forces, came from a minimum-mode search that tested its curvature and order once but not its ends, and was mostly followed by relaxations across that mode and our own Newton steps along it. HSE06 and PBEsol each moved the atoms again, without strain. Each method has its own lattice and elastic constants, and its cutoff's middle is 450 eV in r²SCAN, 390 eV in HSE06 and 390 eV in PBEsol. Each relaxed cell was searched for lower electronic states. A strained one starts from the unstrained structure and magnetic order, so another form may come lower under strain. Dipoles come from the stress less the perfect supercell's, averaged over the defect's own symmetry. Charged formation energies have Kumagai and Oba's correction, with r²SCAN's static permittivity and its slope in the strain. Their dipoles take the band edge's own slope, in place of the program's estimated offset. A barrier is a plain difference of energies.", "known_error": "This kind missed its check against measurements. The main methods missed five measured migration volumes, all small, by 93% of their mean size on average. Only one was in a host with a gap, germanium, where r²SCAN has the right sign but over twice the size. No saddle's anisotropy was checked. A migration volume can depend on the supercell's size, mostly in oxides and Ge. In r²SCAN a larger supercell changed 13 of 77 migration volumes by over 10% and 0.5 Å³, with a median of 19% among those. Ten of them were among the 32 in oxides, and two among the five in Ge.", "definitions": "Strain and stress are positive in tension. The conventional cell's a lies along x and its b in the plane of x and y, and tensors are listed as xx, yy, zz, yz, xz and xy. The elastic dipole is minus the formation energy's slope in the strain, with the atoms' chemical potentials fixed. The relaxation volume is that energy's slope in the pressure, where 1 Å³ is 6.24 meV/GPa. It's the crystal's change of volume at a fixed number of sites. An atom's listed neighbours are only its nearest, and may leave out bonds that are over about a tenth longer. So these volumes and the series leave out the new site that a vacancy's atom may take elsewhere, which its formation volume and enthalpy would include. A charged defect's values depend on where its electrons go, and have the Fermi level tied to the valence band's top unless they name the conduction band. Where a strain splits either edge, dipoles and slopes take its mean. The barrier is the saddle's energy over the lowest form's, which needn't lie beside it, and leaves out the defect's formation. The migration dipole is the saddle's less the mean over the lowest form's orientations, and a positive migration volume means that pressure raises the barrier. Under biaxial strain the crystal is a film on the named plane with a free face, and under uniaxial stress a bar along the named direction with free sides, both by linear elasticity. Slopes are for the printed orientation under each equivalent plane or direction. The series takes at each sign the one that lowers the energy most, as if the defect could turn, and does so for the form and the saddle separately, so it gives the easiest copy of this hop, which needn't be enough for long-range travel. The barrier's slopes hold only while a strain splits the lowest form's orientations by less than kT.", "notes": ["Another form lay within 0.15 eV of the lowest, and could fall below it under strain.", "This charge needn't be the stable one at a given Fermi level.", "The series changes the barrier by more than the margin at which the search met another saddle on this path. No such rival was strained, so at the larger strains this needn't be the barrier to travel."], "host_crystal": {"space_group": "F-43m", "a_b_c_Å": {"r²SCAN": [5.668, 5.668, 5.668], "HSE06": [5.684, 5.684, 5.684], "PBEsol": [5.659, 5.659, 5.659]}, "volume_per_atom_Å3": {"r²SCAN": 22.76, "HSE06": 22.95, "PBEsol": 22.66}, "bulk_modulus_GPa": {"r²SCAN": 72, "HSE06": 72, "PBEsol": 69}, "elastic_constants_in_r²SCAN_GPa": {"C11": 117, "C12": 50, "C44": 60}, "band_gap_eV": {"r²SCAN": 0.96, "HSE06": 1.28, "PBEsol": 0.43}, "gap_under_pressure_meV_per_GPa": {"r²SCAN": 110.7, "HSE06": 117.0, "PBEsol": 107.0}}, "lowest_form": {"charge": 1, "net_spin_μB": 0, "structure_in_r²SCAN": {"point_group_within_0.04_Å": "m", "in_words": "One P has 4 Ga at 2.33 to 2.41 Å, and lies on a site of As, which in the perfect crystal has 4 neighbours at a mean 2.45 Å. A site of As, which in the perfect crystal has 4 neighbours at a mean 2.45 Å, is empty, with 2 Ga at 2.03 Å and 2 Ga at 2.82 to 2.85 Å from its middle. The host's other largest moves are Ga by 0.49 Å, Ga by 0.49 Å, Ga by 0.40 Å and Ga by 0.37 Å.", "nearest_atoms_Å": ["P 1.43 -1.43 0.01", "Ga -0.36 2.51 1.33", "Ga -2.51 0.36 1.33", "Ga 0.24 -0.24 -1.59", "Ga 2.79 0.00 1.39", "Ga 0.00 -2.79 1.39", "Ga 2.81 -2.81 -1.41", "Ga -3.07 3.07 -1.63"]}, "Bader_charges_and_volumes_in_r²SCAN": "P -0.89 e and 27.1 Å³; the perfect host's As -0.77 e and 28.9 Å³; the perfect host's Ga +0.77 e and 16.6 Å³", "elastic_dipole_eV": {"r²SCAN": [-6.6, -6.6, -3.6, 0.0, 0.0, -5.5], "HSE06": [-6.5, -6.5, -3.2, 0.0, 0.0, -5.8], "PBEsol": [-7.2, -7.2, -5.1, 0.0, 0.0, -4.6]}, "relaxation_volume_Å3": {"r²SCAN": -12.4, "HSE06": -12.1, "PBEsol": -15.1}, "relaxation_volume_with_the_Fermi_level_at_the_conduction_band_Å3": {"r²SCAN": 5.3, "HSE06": 6.7, "PBEsol": 2.1}}, "saddle": {"charge": 1, "net_spin_μB": 0, "structure_in_r²SCAN": {"point_group_within_0.04_Å": "1", "in_words": "One P lies between the sites, with 1 Ga at 2.33 Å and 3 Ga at 2.67 to 2.74 Å. One Ga has 1 P at 2.33 Å, 2 As at 2.50 Å and 1 Ga at 2.64 Å, and lies 0.90 Å from a site of Ga, which in the perfect crystal has 4 neighbours at a mean 2.45 Å. A site of As, which in the perfect crystal has 4 neighbours at a mean 2.45 Å, is empty, with 2 Ga at 2.43 to 2.45 Å, 1 Ga at 2.95 Å and 1 Ga at 3.28 Å from its middle. A site of As, which in the perfect crystal has 4 neighbours at a mean 2.45 Å, is empty, with 1 Ga at 1.90 Å, 1 Ga at 2.17 Å and 2 Ga at 2.48 to 2.56 Å from its middle. The host's other largest moves are Ga by 0.50 Å, Ga by 0.49 Å, As by 0.37 Å and As by 0.36 Å.", "nearest_atoms_Å": ["Ga -0.47 -1.30 0.48", "P 0.15 0.84 -0.19", "Ga -2.33 -1.31 2.35", "Ga 0.01 1.69 -2.71", "Ga 2.73 1.72 0.01", "Ga -2.41 1.77 -0.29", "As -1.29 -2.65 -1.46", "As 1.47 -2.64 1.30", "Ga 0.32 1.81 2.52", "Ga 3.27 -1.50 -3.26", "As -1.31 3.42 -1.66", "As 1.65 3.42 1.33"]}, "Bader_charges_and_volumes_in_r²SCAN": "P -0.92 e and 29.9 Å³; Ga +0.61 e and 18.3 Å³", "elastic_dipole_eV": {"r²SCAN": [-9.6, 9.1, -8.7, -2.3, 2.4, 2.4], "HSE06": [-7.4, 9.6, -5.6, -1.7, 3.6, 2.7], "PBEsol": [-9.6, 6.7, -9.6, -2.0, 1.7, 2.0]}, "relaxation_volume_Å3": {"r²SCAN": -6.9, "HSE06": -2.6, "PBEsol": -9.7}, "relaxation_volume_with_the_Fermi_level_at_the_conduction_band_Å3": {"r²SCAN": 10.9, "HSE06": 16.2, "PBEsol": 7.5}}, "hop": {"largest_moves_between_its_ends": "P by (-1.9, 0.6, 1.8) Å and Ga by (-0.8, -0.5, 0.6) Å", "barrier_eV": {"r²SCAN": 2.55, "HSE06": 2.51, "PBEsol": 2.22}, "migration_dipole_eV": {"r²SCAN": [-4.0, 14.7, -3.1, -2.3, 2.4, 2.4], "HSE06": [-2.0, 15.0, -0.2, -1.7, 3.6, 2.7], "PBEsol": [-3.1, 13.3, -3.1, -2.0, 1.7, 2.0]}, "migration_volume_Å3": {"r²SCAN": 5.6, "HSE06": 9.5, "PBEsol": 5.4}, "slopes_of_the_barrier": {"meV_per_%_of_biaxial_strain": {"(0 0 1)": {"r²SCAN": -133, "HSE06": -132, "PBEsol": -129}, "(0 1 0)": {"r²SCAN": 196, "HSE06": 149, "PBEsol": 181}, "(1 0 0)": {"r²SCAN": -150, "HSE06": -165, "PBEsol": -129}}, "meV_per_%_of_strain_under_uniaxial_stress": {"[1 1 0]": {"r²SCAN": -90, "HSE06": -93, "PBEsol": -84}, "[1 -1 0]": {"r²SCAN": -41, "HSE06": -37, "PBEsol": -43}, "[1 0 -1]": {"r²SCAN": 121, "HSE06": 110, "PBEsol": 106}, "[0 1 1]": {"r²SCAN": -51, "HSE06": -63, "PBEsol": -43}, "[0 1 -1]": {"r²SCAN": -97, "HSE06": -98, "PBEsol": -84}, "[1 0 1]": {"r²SCAN": 72, "HSE06": 36, "PBEsol": 71}}}, "classical_rates_with_an_assumed_prefactor_of_1e13_per_s": {"at_400_°C": {"log10_of_hops_per_s": {"r²SCAN": -6.1, "HSE06": -5.8, "PBEsol": -3.6}, "factor_at_1_GPa_of_pressure": {"r²SCAN": 0.55, "HSE06": 0.36, "PBEsol": 0.56}, "range_of_the_methods_in_decades": 2.4}}}, "agreement_of_the_methods": "Each of the defect's volumes and slopes has 3 methods. Of the 14 that aren't close to zero, they agree on every sign, and their range is a median 23% of the largest size.", "series_in_r²SCAN": {"hydrostatic_pressure": {"volume_change_%": [-1.5, 0.0, 1.5], "pressure_GPa": [1.13, 0.0, -1.05], "lowest_form": {"mean_distance_from_P_to_its_4_nearest_Ga_Å": [2.373, 2.385, 2.397], "mean_distance_from_an_empty_site_of_As_to_its_neighbours_Å": [2.388, 2.432, 2.472]}, "saddle": {"mean_distance_from_P_to_its_1_nearest_Ga_Å": [2.318, 2.326, 2.319], "mean_distance_from_an_empty_site_of_As_to_its_neighbours_less_any_that_has_left_its_site_Å": [2.501, 2.527, 2.586]}, "barrier_eV": [2.585, 2.547, 2.497]}, "biaxial_strain_on_(0 0 1)_unless_another_is_named": {"strain_%": [-2.0, -1.0, 0.0, 1.0, 2.0], "stress_GPa": [-2.68, -1.29, 0.0, 1.2, 2.31], "volume_change_per_unit_strain": 1.15, "lowest_form": {"plane": ["(0 0 1)", "(0 0 1)", null, "(0 1 0)", "(0 1 0)"], "mean_distance_from_P_to_its_4_nearest_Ga_Å": [2.372, 2.378, 2.385, 2.395, 2.406], "mean_distance_from_an_empty_site_of_As_to_its_neighbours_Å": [2.387, 2.409, 2.432, 2.464, 2.502]}, "saddle": {"plane": ["(0 1 0)", "(0 1 0)", null, "(1 0 0)", "(1 0 0)"], "mean_distance_from_P_to_its_1_nearest_Ga_Å": [2.336, 2.331, 2.326, 2.331, 2.338], "mean_distance_from_an_empty_site_of_As_to_its_neighbours_less_any_that_has_left_its_site_Å": [2.489, 2.508, 2.527, 2.553, 2.575]}, "barrier_eV": [2.209, 2.382, 2.547, 2.407, 2.259]}, "uniaxial_stress_along_[1 1 0]_unless_another_is_named": {"strain_%": [-1.0, 0.0, 1.0], "stress_GPa": [-1.26, 0.0, 1.19], "volume_change_per_unit_strain": 0.56, "lowest_form": {"direction": ["[1 1 0]", null, "[1 -1 0]"], "mean_distance_from_P_to_its_4_nearest_Ga_Å": [2.38, 2.385, 2.387], "mean_distance_from_an_empty_site_of_As_to_its_neighbours_Å": [2.43, 2.432, 2.45]}, "saddle": {"direction": ["[1 0 -1]", null, "[0 1 -1]"], "mean_distance_from_P_to_its_1_nearest_Ga_Å": [2.327, 2.326, 2.331], "mean_distance_from_an_empty_site_of_As_to_its_neighbours_less_any_that_has_left_its_site_Å": [2.518, 2.527, 2.538]}, "barrier_eV": [2.5, 2.547, 2.486]}}, "run_times": ["r²SCAN relaxation and search for lower states of the perfect supercell, in the DFT code (256 atoms): 281 s on 32 vCPUs (AMD EPYC).", "r²SCAN relaxation and search for lower states, in the DFT code (255 atoms): 341 s on 32 vCPUs (AMD EPYC).", "r²SCAN relaxations and searches for lower states under strain of the perfect supercell, in the DFT code, 8 runs (256 atoms): 473 to 864 s each on 32 vCPUs (AMD EPYC).", "r²SCAN relaxations and searches for lower states under strain, in the DFT code (255 atoms): 3,131 s on 32 vCPUs (AMD EPYC).", "r²SCAN saddle search and search for lower states, in the DFT code (255 atoms): 1,733 s on 32 vCPUs (AMD EPYC).", "r²SCAN saddle searches and searches for lower states under strain, in the DFT code (255 atoms): 9,021 s on 32 vCPUs (AMD EPYC).", "HSE06 relaxation and search for lower states of the perfect supercell, in the DFT code (256 atoms): 90 s on one H200.", "HSE06 relaxation and search for lower states, in the DFT code (255 atoms): 96 s on one H200.", "HSE06 saddle search and search for lower states, in the DFT code (255 atoms): 291 s on one H200.", "PBEsol relaxation and search for lower states of the perfect supercell, in the DFT code (256 atoms): 171 s on 32 vCPUs (AMD EPYC).", "PBEsol relaxation and search for lower states, in the DFT code (255 atoms): 308 s on 32 vCPUs (AMD EPYC).", "PBEsol saddle search and search for lower states, in the DFT code (255 atoms): 460 s on 32 vCPUs (AMD EPYC)."]}